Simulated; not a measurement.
{"formula": "Sr6RhAu", "space_group": "C2/m", "property": "optical response and colour of a metal", "method": {"name": "r²SCAN+rVV10", "program": "dft", "known_error": "In our tests on 21 metals, its reflectance near 633 nm missed the measured one by 4 percentage points in the median, but by 19 to 28 in copper, TiN and AuAl₂, and in an earlier test by 38 in VN."}, "notes": ["The spectrum is that of independent particles, without local fields or spin–orbit coupling. The free electrons' damping isn't calculated, but taken as 0.1 eV. The transitions between bands are smeared by 0.1 eV, and their lifetimes, which would smooth peaks and dips, are left out.", "A reflectance is a flat surface's at normal incidence, and the colour is that of its mirror reflection in daylight. They and ε are means over polarisations. The film is free-standing and has that mean ε, and the sunlight is AM1.5G. The sphere is far smaller than the wavelength, and a value for a range is a mean over photon energy.", "Local fields would change ε most for light polarised perpendicular to its layers.", "The lowest plasmon is taken as the first energy at which ε₁ rises through zero with an ε₂ under 2, or under 5 if that zero is sharp. The strongest peak of energy loss can lie far higher."], "structure": {"cell": {"a": 7.479, "b": 12.864, "c": 7.47, "beta": 107.59}, "sites": [["Sr", "4i", 0.2463, 0, 0.7609], ["Sr", "8j", 0.2349, 0.1596, 0.2416], ["Rh", "2a", 0, 0, 0], ["Au", "2d", 0, 0.5, 0.5]], "relaxed_in": "r²SCAN+rVV10", "starting_structure": "a calculated one from the Alexandria database"}, "values": {"unscreened_plasma_energy_of_free_electrons_eV": 2.29, "least_unscreened_plasma_energy_over_polarisations_eV": 2.12, "polarisation_of_plasmon_and_onset": "in the direction in which the crystal conducts best", "lowest_plasmon_eV": 4.37, "interband_onset_eV": null, "width_of_clear_window_above_plasmon_eV": 0.0, "reflectance_percent": {"450 nm": 49, "550 nm": 58, "633 nm": 61, "650 nm": 61}, "permittivity_at_633_nm": {"ε1": -6.8, "ε2": 8.6}, "interband_ε2": {"0.5 eV": 49, "0.75 eV": 39, "1 eV": 29, "1.25 eV": 21, "1.5 eV": 14, "2 eV": 8.0, "3 eV": 3.8, "5 eV": 1.9}, "plasmonic_quality_−ε1/ε2_at_633_nm": 0.78, "colour_CIELAB": {"L*": 80, "a*": 3, "b*": 8, "C*": 8}, "sunlight_absorbed_by_an_opaque_piece_percent": 40, "daylight_through_a_10_nm_film_percent": 52, "width_of_hyperbolic_range_eV": 0.0, "absorption_of_a_small_sphere_in_water_um2_per_um3": {"400 to 700 nm": 48, "700 to 1350 nm": 7.9}, "mean_interband_ε2_from_800_to_2500_nm": 29}, "ground_state": {"method": "r²SCAN+rVV10", "program": "dft", "energy_above_hull_meV_per_atom": 16, "magnetic_order": "none"}, "notes_on_the_results": {"notes": ["The free electrons' plasma energy is 2.29 eV (2.5 at 46° from c, 2.3 along b and 2.1 at 29° from a). The plasmon is given for light polarised in the direction in which the crystal conducts best. With the transitions between bands, the lowest plasmon lies at 4.37 eV, where that polarisation's ε₁ rises through zero and ε₂, with the free electrons' part, is 1.4.", "Up to 8 eV, the mean ε₂ of the transitions between bands has a local peak of 2.2 at 5.5 eV. For light polarised in the direction in which the crystal conducts best, the ε₂ of the transitions between bands is already over 1 at 0.3 eV, the lowest energy that is looked at, so no onset is given. It is over 1 at the plasmon, so no clear window, in which it would stay under 1, opens there.", "At 633 nm, depending on the polarisation, the reflectance runs from 57 to 64%, a contrast of 6 points by the unrounded values.", "Between 0.5 and 5 eV, a small sphere of it in water absorbs with its most prominent peak at 3.64 eV, where its cross-section for each volume is 104 μm² per μm³ and ε is −1.8 + 2.2i for the polarisation that absorbs most. The sphere's plasmon needs ε₁ near −3.5 and a small ε₂.", "From 6.94 eV to 7.39 eV, ε₁ is negative for one polarisation and positive for another, and that is the widest of several such stretches. But to count as hyperbolic it has to be larger in size than ε₂ in both, and no such range is 0.05 eV wide. Within that stretch it comes nearest at 7.33 eV, where ε is −0.18 + 1.9i nearly perpendicular to the ab plane and 0.18 + 1.9i along b."]}, "run_times": {"this_property": ["r²SCAN+rVV10 single point with independent-particle optics (8 atoms, 192 k-points, 96-point k-mesh for the optics, 173 bands, k·p interpolation between the k-points): 42 s on 16 vCPUs (AMD EPYC)."]}}